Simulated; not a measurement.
{"defect": "a regular Si atom, as a place where a carrier may trap itself", "place": "1.3 Å into the amorphous SiO₂ from interface 1, Si(001) under nitrided SiO₂", "stack": "nitrided SiO₂ on Si(001)", "series": ["regular sites of one stack as traps, in a stack of nitrided SiO₂ on Si(001)"], "model": "The clean cell has 262 atoms and is 12.2 × 12.2 Å in the plane. It repeats 18 Å of Si and 12 Å of amorphous SiO₂, with no vacuum. In the plane the Si has r²SCAN's lattice constant (a = 5.444 Å). The film is one small, fully bonded network of about 2.3 g/cm³, which stands in for the glass. It has six N atoms near interface 1 and three near interface 2, but its band edges and permittivity are taken as the pure oxide's. The channel's atoms with one, two and three bonds to O or N number 4, 4 and 2 at interface 1, and 4, 6 and 1 at interface 2. The cell is one of 48 networks that were annealed by switching bonds under a model of springs, with five H atoms on chosen sorts of site. The learned potential PET-MAD relaxed the lowest, and r²SCAN chose among eight for a low energy, a clean gap, a small field in the channel and a usual density. The cell was aged until 47 anneals and pushes with PET-MAD proposed nothing that r²SCAN put 0.01 eV lower. r²SCAN then relaxed its atoms and its period. A real interface has many local structures, and this is only one.", "method": "Plane-wave PAW DFT in our DFT code, with waves that fade out about a cutoff of 510 eV and end at 561, the one k-point (¼, ¼, ¼) and 0.01 eV of Gaussian smearing. The meta-GGA r²SCAN and the screened hybrid HSE06 each relaxed all the atoms, at a fixed lattice. The learned potential PET-MAD, which knows no charge, relaxed 40 starts near this site and proposed 8 forms. Rough neutral single points, and then the relaxed states' orbitals, suggested which charges could be stable with the Fermi level between about -1.6 and 2.7 eV on HSE06's scale below. No charge past ±4 was tried, nor past ±2 in a cell that differs from the clean one only by an O atom or an added H. r²SCAN relaxed the likeliest forms, and some that were built by rule, with the charge 0 or −1. In each charge that it held, it also relaxed any new form among the lowest two that another learned potential found from those forms and 32 or more distortions. That search had two rounds, whose starts and forms are counted together, repeats included. The second had more and other distortions, and handed up to twice as many forms to r²SCAN. HSE06 relaxed the lowest of them and further starts, with the charge 0 or −1. Each charge's lowest state was then solved again, in every functional, with a free spin and a search for lower electronic states. A charge counts only if it stays at the defect. Its periodic images are removed by this study's own solution of Komsa and Pasquarello's model, with a Gaussian charge and a fitted dipole between layers of calculated permittivity, lined up at the far atoms. As a check, HSE06 relaxed each state again in a cell of twice the area, without that search. A layer's band edges are calculated apart, in the same functional on a k-mesh, and lined up by the potential at its inner atoms. They are the bulk material's, and lack a thin layer's confinement, though a monolayer's are those of the lone sheet. A crystal's have r²SCAN's shift from spin–orbit coupling, which nothing else has, and a glass's lie in the tails of its bands. No energy has vibrations or temperature.", "known_errors": "Against 10 measured levels of dangling bonds at Si and SiC under SiO₂, HSE06 was 0.58 eV off on average (28% of the gap). That failed our check, as it did no better between like cases than predicting no change. On Si its +1/0 levels were on average 0.31 eV too low (28%), and its 0/−1 levels 0.13 eV too high (12%). On SiC those of a C adatom over a second-layer C, which may not be the measured centre, were 2.01 eV too high (62%). Against 46 measured levels of main-group defects in bulk crystals, placed in the middle of such stacks' channels, HSE06 gave a value for 43, and was 0.13 eV off on average (7% of the gap). That missed our marks, but beat predicting no change between like cases. Against 24 measured levels of transition metals placed likewise, HSE06 was 0.18 eV off on average (13% of the gap). That passed our check. Against 9 measured levels in insulators, which are less surely assigned, HSE06 gave a value for 7, and was 0.54 eV off on average (8% of the insulator's calculated gap), mostly too low. That missed our marks, but beat predicting no change between like cases. Against 36 measured valence offsets at insulators, HSE06 was 0.73 eV off on average (36% of their size), mostly too low. That missed our marks, but beat predicting no change between like cases. HSE06's isotropic hyperfine couplings were a median of 22% from 9 measured ones. That missed our marks, but beat predicting no change between like cases. A 4×4 k-mesh moved r²SCAN's formation energies of seven defects by up to 0.03 eV (about 1%) in a stack on Si that is 12 Å wide, and a Si vacancy's by 0.18 eV (about 5%) in one of 11 Å. The search for forms had one round unless the method says two, and it can miss a lower one, above all in a glass. After one round, a harder search put some charge over 0.1 eV lower in r²SCAN in 18 of 70 random defects, by 0.55 eV on average (19% of those formation energies) and up to 1.3. After two, a third round did so in 8 of 50 others, by 0.47 eV on average (23% of those formation energies) and up to 1.0. A state with fewer than two unpaired electrons had our DFT code's light search for lower electronic states, and its standard one lowered none of 180 such states. In 139 defects, VASP's r²SCAN levels on the same structures differed by 0.02 eV on average (0.8% of the first layer's HSE06 gap).", "notes": ["The clean stack has this site as it stands, so the formation energies are only those of charging or reshaping it.", "None of the other charges that were tried gave HSE06 a deep level in that range. This cell can't show a shallow level.", "The defect may have further levels in its own layer's wider gap, since a charge whose orbital lies in the bands of Si can't be kept on it here."], "conventions": "Edges, levels and orbitals count from each functional's own valence edge of Si, where that layer comes nearest to the defect. A formation energy has the Fermi level there. Atoms keep their numbers in the clean stack. The near atoms' places count from the defect's centre, with z across the layers. Each is at its periodic image nearest that, so a bond may cross the cell's edge. An IAO charge is an atom's charge in our DFT code's intrinsic atomic orbitals.", "the_site_in_the_clean_stack_in_HSE06": {"atoms": [{"atom": "Si160", "bonds_angstrom": ["O 1.620", "O 1.636", "N 1.745", "N 1.788"], "bond_angles_degrees": [99.1, 105.6, 107.1, 109.4, 111.0, 123.7], "iao_charge": 1.64}]}, "band_edges_eV": {"HSE06": {"Si": {"valence": 0.0, "conduction": 1.13}, "amorphous SiO₂": {"valence": -3.81, "conduction": 3.67}}, "HISS": {"Si": {"valence": 0.0, "conduction": 1.41}, "amorphous SiO₂": {"valence": -4.3, "conduction": 4.24}}, "TASK": {"Si": {"valence": 0.0, "conduction": 1.0}, "amorphous SiO₂": {"valence": -3.61, "conduction": 4.88}}, "r²SCAN": {"Si": {"valence": 0.0, "conduction": 0.76}, "amorphous SiO₂": {"valence": -3.22, "conduction": 3.15}}, "G₀W₀ from HSE06, in the bulk crystal, on HSE06's scale, with no like correction to the defect's levels": {"known_error": "G₀W₀'s edges aren't shown to be better than the hybrids'. It has no vertex terms or vibrations, its gap of Si is 1.41 eV, or 26% over the 1.12 measured at room temperature, and a start from r²SCAN made seven crystals' gaps 6 to 15% narrower.", "Si": {"valence": -0.55, "conduction": 0.86}}}, "lowest held charges as the Fermi level rises through the gap of Si": {"HSE06": ["0"], "HISS": ["0"], "TASK": ["0"], "r²SCAN": ["0"]}, "charge_states": [{"charge": "0", "formation_energy_eV": {"HSE06": 0.0, "HISS": 0.0, "r²SCAN": 0.0}, "in_HSE06": {"net_spin_moment_mu_B": 0, "atoms": [{"atom": "Si160", "bonds_angstrom": {"O195": 1.62, "O210": 1.636, "N142": 1.745, "N140": 1.788}, "bond_angles_degrees": [99.2, 105.6, 107.0, 109.4, 111.0, 123.6], "iao_charge": 1.64, "iao_charge_in_the_clean_stack": 1.64}], "largest_move_of_a_host_atom_angstrom": {"within 5 Å": 0.0, "beyond": 0.0}, "included_correction_for_periodic_images_eV": 0.0, "near_atoms_angstrom": {"Si160": [0.0, 0.0, 0.0], "O195": [1.4, -0.11, -0.81], "O210": [0.15, 1.12, 1.18], "N142": [-1.23, 0.77, -0.97], "N140": [-0.24, -1.56, 0.84], "H132": [-0.41, -1.12, -2.27], "Si185": [-1.11, 1.1, 2.21], "O214": [-2.43, 0.58, 1.4], "Si157": [-2.72, 1.09, -0.12], "Si150": [2.93, 0.22, -0.38], "Si176": [-0.47, -1.55, 2.58], "Si131": [-0.01, -3.11, 0.03], "Si128": [-1.08, 1.6, -2.52], "O192": [2.95, 0.47, 1.21], "O200": [-0.72, -0.07, 3.22], "Si130": [0.18, -2.49, -2.32], "O230": [-3.07, -2.3, 0.2]}}, "change of HSE06's formation energy in a cell of twice the area, eV": 0.0}], "charges_tried_and_not_held": {"HSE06": {"−1": "an electron lay in the stack's own empty states, wholly or in part"}, "r²SCAN": {"−1": "an electron lay in the stack's own empty states, wholly or in part"}}, "run_times": ["r²SCAN relaxation in our DFT code, 5 runs (262 atoms): 54 to 465 s each on 16 vCPUs (AMD EPYC, Intel Xeon).", "search of the defect's forms with the learned potential PET-MAD, 2 runs (262 atoms): 351 to 496 s each on 16 vCPUs (AMD EPYC).", "r²SCAN single point with a search for lower states in our DFT code, 2 runs (262 atoms): 115 to 457 s each on 16 vCPUs (AMD EPYC, Intel Xeon).", "r²SCAN rough single points on the proposed forms in our DFT code (262 atoms): 96 s on 16 vCPUs (Intel Xeon).", "relaxations with a learned potential, and not DFT, 2 runs (262 atoms): 7 to 10 s each on one shared H100.", "HSE06 relaxation in our DFT code, 2 runs (262 to 524 atoms): 19 to 30 s each on one H200.", "HSE06 single point with a search for lower states in our DFT code (262 atoms): 33 s on one H200.", "HSE06 relaxation in our DFT code, 2 runs (262 atoms): 469 to 1,024 s each on 16 vCPUs (AMD EPYC, Intel Xeon).", "HSE06 single point with a search for lower states in our DFT code (262 atoms): 1,930 s on 32 vCPUs (Intel Xeon).", "HISS single point with a search for lower states in our DFT code (262 atoms): 758 s on 32 vCPUs (Intel Xeon).", "HISS single point with a search for lower states in our DFT code (262 atoms): 62 s on one H200.", "TASK single point with a search for lower states in our DFT code, 2 runs (262 atoms): 135 to 166 s each on 16 vCPUs (AMD EPYC).", "HSE06 relaxation in our DFT code (524 atoms): 36 s on one H100."]}